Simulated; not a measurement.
{"formula": "TlCdBr2Cl", "space_group": "P4/mmm", "property": "Bader charges", "method": {"name": "r²SCAN+rVV10, with Bader's analysis of the density", "program": "our DFT code", "known_error": "In our tests on over 100 crystals, our DFT code's and VASP's mean charges of an element differed by 0.01 e in the median, and by about 0.3 e at most, in perchlorates, where our DFT code's match a calculation with all the electrons."}, "notes": ["A Bader charge is not an oxidation state: in a salt it's usually smaller, and in an alloy it also counts how the atoms share the space.", "Our own script averages the atoms' charges, and gives any maximum of the density on a bond between two like atoms of a non-metal or metalloid to those atoms.", "The values leave out spin–orbit coupling.", "The remaining notes are on the crystal's structure and ground state.", "Without spin–orbit coupling, the gap in r²SCAN+rVV10 of a halide of Tl or Pb is typically about 10% too narrow."], "structure": {"cell": {"a": 5.442, "c": 5.101}, "sites": [["Tl", "1a", 0, 0, 0], ["Cd", "1d", 0.5, 0.5, 0.5], ["Br", "2e", 0, 0.5, 0.5], ["Cl", "1c", 0.5, 0.5, 0]], "relaxed_in": "r²SCAN+rVV10", "starting_structure": "a calculated one from the Alexandria database"}, "values": {"mean_charges_e": {"Tl": 0.79, "Cd": 1.15, "Br": -0.63, "Cl": -0.69}, "mean_basin_volumes_Å3": {"Tl": 35.1, "Cd": 15.6, "Br": 35.1, "Cl": 30.1}}, "ground_state": {"method": "r²SCAN+rVV10", "program": "our DFT code", "energy_above_hull_meV_per_atom": 80, "magnetic_order": "none"}, "run_times": {"this_property": ["Our DFT code, r²SCAN+rVV10 single point with Bader charges (5 atoms, 250 k-points): 8 s on 4 vCPUs (Intel Xeon)."]}}